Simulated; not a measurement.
{"formula": "K3InF6", "space_group": "Pn-3", "property": "elastic stiffness", "method": {"name": "r²SCAN, from the stresses under small strains with the atoms relaxed, at 0 K", "program": "dft", "known_error": "In our tests of r²SCAN on semiconductors and insulators without moments, the bulk modulus was typically 6% from the measured one (167 crystals), and the shear modulus 4%, mostly too high (57)."}, "notes": ["The remaining notes are on the crystal's structure and ground state.", "The gap of a halide in r²SCAN is typically 25 to 35% too narrow, by our tests."], "caution": "Some of these results are doubtful; see the notes after them.", "structure": {"origin_choice": 2, "cell": {"a": 8.966}, "sites": [["K", "2a", 0.25, 0.25, 0.25], ["K", "4b", 0, 0, 0], ["K", "6d", 0.25, 0.75, 0.75], ["In", "4c", 0.5, 0.5, 0.5], ["F", "24h", 0.0389, 0.5499, 0.7769]], "relaxed_in": "r²SCAN", "starting_structure": "a calculated one from the Materials Project"}, "values": {"bulk_modulus_GPa": null, "shear_modulus_GPa": null, "young_modulus_GPa": null, "poisson_ratio": null, "elastically_stable": null, "elastic_constants_GPa": null, "density_g_per_cm3": 3.19}, "ground_state": {"method": "r²SCAN", "program": "dft", "energy_above_hull_meV_per_atom": 19, "magnetic_order": "none"}, "notes_on_the_results": {"notes": ["A strain of about 1% moves atoms by up to 0.45 Å, and that cell ends about 5 meV per atom below the relaxed crystal. So the crystal is unstable, or only a small barrier keeps it from a lower structure, and there are no reliable elastic constants. Atoms of the site F move furthest, one of them roughly along [01−1], under the strain ε₂ = −1%, ε₅ = +1.5%.", "A linear fit to the stresses all the same gives, in GPa, C₁₁ = 49.7, C₁₂ = 23.0, C₄₄ = −27.8 (atoms relaxed under strains of about 1%). By those the crystal would be mechanically unstable, but such a fit can't show that it is. These numbers may be far off, and don't count as results.", "That fit includes the lower structure's stress, so its numbers aren't this crystal's.", "The remaining notes are on the crystal's structure and ground state.", "The crystal's relaxation began in space group Fd-3 with 80 atoms in the primitive cell, and ended within 0.03 Å of the higher symmetry of space group Pn-3.", "The crystal lies 19 meV per atom above another structure of this formula, one from OQMD in space group P2_1/c."]}, "run_times": {"this_property": ["r²SCAN relaxation in a fixed cell for the elastic constants, 2 runs (40 atoms, 32 k-points, 7 steps): 38 to 71 s each on 16 vCPUs."]}}